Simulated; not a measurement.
{"formula": "RuAl", "space_group": "Pm-3m", "property": "the elastic constants, and the bulk, shear and Young's moduli", "method": {"name": "small strains, starting from the crystal as relaxed in rVV10", "program": "VASP 6.6.1", "run_in": "rVV10", "as_run": ["VASP strained the relaxed crystal, in rVV10."], "in_general": "The cell is strained slightly along each independent direction, its atoms are relaxed, and the elastic constants are read from the stresses, in the ground state's own method and magnetic order. The moduli are Hill's means for a dense polycrystal at 0 K. They say how a perfect crystal gives at first, and nothing of when it yields or breaks. Our DFT code, VASP or ABINIT gives the forces and stresses, and our own scripts fit the constants to them. Outside our DFT code they also relax the atoms, and they correct VASP's stress for its cutoff."}, "notes": ["VASP strained the relaxed crystal, in rVV10."], "structure": {"cell": {"a": 3.021}, "sites": [["Ru", "1a", 0, 0, 0], ["Al", "1b", 0.5, 0.5, 0.5]], "relaxed_in": "rVV10", "starting_structure": "a measured one from the Crystallography Open Database"}, "values": {"bulk_modulus_in_GPa": 199, "shear_modulus_in_GPa": 103, "Young's_modulus_in_GPa": 265}, "notes_on_the_results": {"notes": ["Elastic constants in GPa (atoms relaxed under strains of about 2%): C₁₁ = 309, C₁₂ = 144, C₄₄ = 121.", "A polycrystal, by Hill's mean: bulk modulus 199 GPa, shear modulus 103 GPa, Young's modulus 265 GPa, Poisson's ratio 0.28."]}, "run_times": {"this_calculation": ["The learned potential PET-OMat, finite-difference Hessian to precondition DFT's relaxation, 2 runs (2 atoms): 1 s each on 4 vCPUs (Intel Xeon).", "VASP, rVV10 relaxation in a fixed cell for the elastic constants, 2 runs (2 atoms, 27×27×27 k-mesh, 1 step): 2.6 to 2.7 min each on 16 vCPUs.", "Together these used 84 vCPU-minutes."]}}